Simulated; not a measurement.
{"formula": "BiSb7Te12", "space_group": "C2/m", "property": "electric field gradients and quadrupole couplings", "method": {"name": "r²SCAN+rVV10", "program": "dft", "known_error": "These runs use's own PAW data, which differ from the ground state's."}, "notes": ["Spin–orbit coupling is left out, which can move the gradients at and beside Bi, Sb and Te. In our tests it moved some heavy elements' by next to nothing, and Bi's in Bi₂Se₃ by over half.", "The remaining notes are on the crystal's structure and ground state.", "The ground state's band edges weren't searched for again with spin–orbit coupling, so its gap with that may be too wide. The ground state's two gaps alone don't show whether spin–orbit coupling has inverted the bands.", "Without spin–orbit coupling, the gap in r²SCAN+rVV10 of a compound of Pb, Bi or Po can be far wider than the real one, as it is in PbTe and Bi₂Te₃.", "With spin–orbit coupling a gap in r²SCAN+rVV10 is usually too narrow, unless the bands are inverted, so it needn't be nearer the real one than the gap without."], "caution": "Some of these results are doubtful; see the notes after them.", "values": {"sites": {"Bi": {"Vzz_1e21_V_per_m2": 5.11, "asymmetry": 0.15, "Vzz_axis": "at 51° to its shortest bond (to Te)", "isotope": "209Bi", "quadrupole_coupling_size_MHz": 52.2, "highest_NQR_line_MHz": 8.68}, "Sb1": {"Vzz_1e21_V_per_m2": 1.37, "asymmetry": 0.8, "isotope": "121Sb", "quadrupole_coupling_size_MHz": 18.0, "highest_NQR_line_MHz": 4.93}, "Sb2": {"Vzz_1e21_V_per_m2": 0.6, "asymmetry": 0.64, "isotope": "121Sb", "quadrupole_coupling_size_MHz": 7.85, "highest_NQR_line_MHz": 2.2}, "Sb3": {"Vzz_1e21_V_per_m2": 0.88, "asymmetry": 0.91, "isotope": "121Sb", "quadrupole_coupling_size_MHz": 11.5, "highest_NQR_line_MHz": 3.09}, "Sb4": {"Vzz_1e21_V_per_m2": 0.89, "asymmetry": 0.71, "isotope": "121Sb", "quadrupole_coupling_size_MHz": 11.7, "highest_NQR_line_MHz": 3.25}, "Te1": {"Vzz_1e21_V_per_m2": 10.9, "asymmetry": 0.22}, "Te2": {"Vzz_1e21_V_per_m2": 11.3, "asymmetry": 0.04}, "Te3": {"Vzz_1e21_V_per_m2": 12.4, "asymmetry": 0.09}, "Te4": {"Vzz_1e21_V_per_m2": -6.43, "asymmetry": 0.73}, "Te5": {"Vzz_1e21_V_per_m2": -4.63, "asymmetry": 0.01}, "Te6": {"Vzz_1e21_V_per_m2": -4.77, "asymmetry": 0.43}, "Te7": {"Vzz_1e21_V_per_m2": -7.76, "asymmetry": 0.69}, "Te8": {"Vzz_1e21_V_per_m2": -5.13, "asymmetry": 0.15}, "Te9": {"Vzz_1e21_V_per_m2": 11.7, "asymmetry": 0.25}}}, "structure": {"cell": {"a": 14.898, "b": 17.192, "c": 11.474, "beta": 115.62}, "sites": [["Bi", "4i", 0.1035, 0, 0.8066], ["Sb", "4i", 0.3949, 0, 0.1879], ["Sb", "8j", 0.1004, 0.2498, 0.8055], ["Sb", "8j", 0.146, 0.375, 0.1919], ["Sb", "8j", 0.1477, 0.1257, 0.1908], ["Te", "2a", 0, 0, 0], ["Te", "2b", 0, 0.5, 0], ["Te", "4g", 0, 0.2499, 0], ["Te", "4i", 0.2198, 0, 0.6411], ["Te", "4i", 0.2852, 0, 0.3531], ["Te", "8j", 0.0341, 0.3754, 0.3547], ["Te", "8j", 0.0393, 0.1284, 0.3591], ["Te", "8j", 0.215, 0.2503, 0.6455], ["Te", "8j", 0.2491, 0.3741, -0.0004]], "relaxed_in": "r²SCAN+rVV10", "starting_structure": "an ordered model of a disordered alloy, made by putting other elements into a structure from the Materials Project or the Crystallography Open Database and relaxing it with the learned potential PET-OMat"}, "ground_state": {"method": "r²SCAN+rVV10", "program": "dft", "energy_above_hull_meV_per_atom": 0, "magnetic_order": "none"}, "notes_on_the_results": {"notes": ["The gradients are for atoms at rest. Vzz is the tensor's principal value of largest size. A coupling is the size of eQVzz/h, for the isotope's tabulated quadrupole moment Q (Stone, IAEA, INDC(NDS)-0833, 2021, and for Bi arXiv:2503.19488). A site's number counts its element's sites in the structure's order.", "By Löwdin's projections in the DFT code, Bi's p orbital along the axis of Vzz holds 0.86 electrons, and the two across it 0.88 each on average. These counts move charge from anions to cations, so they compare only between sites with like neighbours, and to about 0.03 electron. In our tests an imbalance of under 0.2 electron followed the gradient poorly.", "Where the asymmetry is near 1, Vzz's sign and axis say little."]}, "run_times": {"this_property": ["r²SCAN+rVV10 single point with electric field gradients (40 atoms, 84 k-points): 68 s on 16 vCPUs (Intel Xeon).", "r²SCAN+rVV10 single point with electric field gradients on a coarser k-mesh as a check (40 atoms, 40 k-points): 48 s on 16 vCPUs (Intel Xeon).", "r²SCAN+rVV10 single point (40 atoms, 36 k-points): 98 s on 16 vCPUs (AMD EPYC).", "Together these used 57 vCPU-minutes."]}}